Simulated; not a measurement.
{"formula": "Pt2Te3S", "space_group": "C2/m", "property": "orbital make-up of the electronic states", "method": {"name": "r²SCAN+rVV10, with Löwdin's projections of the states", "program": "our DFT code", "known_error": "In our tests on 61 crystals, our DFT code and VASP agreed within 0.05 eV on a centre and 1 point on a share nine times in ten, but another choice of orbitals often changes a share by 10 to 60% of itself, and typically moves a centre by 0.1 eV, or by 0.3 for an early metal's d and 0.7 for a metal's p."}, "notes": ["Our DFT code projects the states on free atoms' orbitals, made orthogonal by Löwdin's method, and our own script averages over energy, so counts and shares are approximate.", "A shell's centre is the mean energy of the middle 80% of its filled states, over all its element's atoms, and its marks are the means around their 10% and 90% points. Its count includes its share of the bonds, so a formally empty shell has one too.", "Energies are from the Fermi level, and states are counted down to −12 eV, or −17 for Te 5s, Te 5p and S 3p. A shell may have gaps between its marks, so its centre is a mean and needn't be a level. Weight in a distant band can pull a mark far out, and the centre too.", "Densities of states are of both spins, and are converged to about 5%, except beside narrow peaks and in dips. Those at the Fermi level are averaged over about 0.1 eV, so beside a steep edge they take in its tail.", "The rest of the states lies in shells that aren't named, such as most elements' outer s, or in no orbital, as between the atoms. Most metals' empty p shells aren't projected on, so their neighbours' counts and shares take in part of that weight.", "These states are calculated without spin–orbit coupling, which would split Pt 5d and Te 5p."], "values": {"filled_shells": {"Pt 5d": {"electrons_per_atom": 8.7, "centre_eV": -4.34, "lower_mark_eV": -6.1, "upper_mark_eV": -2.3}, "Te 5s": {"electrons_per_atom": 1.9, "centre_eV": -11.83, "lower_mark_eV": -13.0, "upper_mark_eV": -6.8}, "Te 5p": {"electrons_per_atom": 4.1, "centre_eV": -3.56, "lower_mark_eV": -6.3, "upper_mark_eV": -1.0}, "S 3p": {"electrons_per_atom": 4.5, "centre_eV": -3.69, "lower_mark_eV": -6.3, "upper_mark_eV": -1.1}}, "states_at_the_fermi_level_per_eV_per_atom": 0.2, "mean_states_per_eV_per_atom_in_ranges_from_the_fermi_level": {"−1.5 to 0 eV": 0.42, "−0.3 to 0 eV": 0.17, "0 to 0.3 eV": 0.22, "0 to 1.5 eV": 0.52}, "shares_at_the_fermi_level_percent": {"Te 5p": 61, "Pt 5d": 19, "S 3p": 13, "Te 5s": 1, "the rest": 5}, "states_at_the_fermi_level_per_eV_per_atom_of_its_element": {"Pt 5d": 0.11, "Te 5s": 0.005, "Te 5p": 0.24, "S 3p": 0.16}}, "structure": {"cell": {"a": 16.14, "b": 3.861, "c": 13.281, "beta": 130.89}, "sites": [["Pt", "4i", 0.2406, 0, 0.1218], ["Pt", "4i", 0.2598, 0, 0.6356], ["Te", "4i", 0.1156, 0, 0.1879], ["Te", "4i", 0.3646, 0, 0.5425], ["Te", "4i", 0.3669, 0, 0.0577], ["S", "4i", 0.1666, 0, 0.723]], "relaxed_in": "r²SCAN+rVV10", "starting_structure": "a calculated one from the Alexandria database"}, "ground_state": {"method": "r²SCAN+rVV10", "program": "our DFT code", "energy_above_hull_meV_per_atom": 69, "magnetic_order": "none"}, "notes_on_the_results": {"notes": ["Within 1.5 eV of the Fermi level the density of states, per eV and atom and averaged over about 0.1 eV, is highest (0.93) at the upper end of that range. Within 1.5 eV of the Fermi level it is lowest (0.17) at −0.15 eV.", "The remaining notes are on the crystal's structure and ground state.", "Spin–orbit coupling takes the ground state's density of states at the Fermi level from 0.20 to 0.25 per eV per atom."]}, "run_times": {"this_property": ["Our DFT code, r²SCAN+rVV10 single point with density of states (12 atoms, 10×10×10 k-mesh, 18×18×18 k-mesh for the density of states): 4.3 min on 16 vCPUs (AMD EPYC)."]}}